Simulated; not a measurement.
{"formula": "K3NaCr2Cl9", "space_group": "P-3m1", "property": "refractive index and optical absorption", "method": {"name": "r²SCAN+U+rVV10 by independent particles, moved to HSE06's gap, without excitons, local fields, phonons or spin–orbit coupling", "program": "dft", "known_error": "We have no test on magnets, and in our tests on 54 other crystals with direct gaps over 1.2 eV, it missed the refractive index measured below the gap by 3% on average."}, "notes": ["In a magnet one shift for all transitions is crude, and those within an ion's own shell, which colour many such crystals, are missing. Its magnetic order, with its orbitals, has less symmetry than the given structure, and so adds to any difference between polarisations. Domains, or warmth, would average that part out.", "HSE06 can hold up moments and open a false gap in a compound that is really a metal, as many with one d electron or a mixed valence are.", "The onsets share the error of HSE06's gap. In our tests on 44 magnetic insulators of 3d metals, HSE06 missed the measured gap, mostly an edge of absorption, by 0.7 eV on average, and was usually too wide.", "The remaining notes are on the crystal's structure and ground state.", "In our tests on five chlorides and bromides, the gap in r²SCAN with a U was up to 1.5 eV too narrow.", "r²SCAN+U+rVV10 can choose the wrong magnetic order, or give one to a crystal that really has none."], "caution": "Some of these results are doubtful; see the notes after them.", "values": {"refractive_index_at_long_wavelengths": 2.58, "electronic_permittivity": 6.65, "refractive_index_at_589_nm": 1.48, "refractive_index_at_589_nm_by_polarisation": {"across c": 1.55, "along c": 1.31}, "birefringence_at_long_wavelengths": 1.476, "birefringence_at_589_nm": 1.163, "abbe_number": null, "onset_of_direct_absorption_at_1_per_μm_eV": 0.53, "onset_above_band_gap_eV": 0.02, "onset_of_direct_absorption_at_10_per_μm_eV": 0.68, "direct_absorption_at_589_nm_per_μm": 2.4, "efficiency_of_an_ideal_solar_cell_0.5_μm_thick_by_direct_absorption_percent": 14.0}, "structure": {"cell": {"a": 6.996, "c": 8.653}, "sites": [["K", "1a", 0, 0, 0], ["K", "2d", "1/3", "2/3", 0.3456], ["Na", "1b", 0, 0, 0.5], ["Cr", "2d", "1/3", "2/3", 0.8368], ["Cl", "3e", 0.5, 0, 0], ["Cl", "6i", 0.173, 0.827, 0.6823]], "relaxed_in": "r²SCAN+U+rVV10 (U = 1 eV on Cr)", "starting_structure": "a calculated one from the Alexandria database"}, "ground_state": {"method": "r²SCAN+U+rVV10", "program": "dft", "energy_above_hull_meV_per_atom": 39, "magnetic_order": "ferromagnetic", "kind_of_order_is_decided_in_this_method": false}, "notes_on_the_results": {"notes": ["Every transition is moved up by 0.24 eV, which makes the least direct gap 0.51 eV, as in HSE06. That is also its band gap.", "The transition across r²SCAN+U+rVV10's least direct gap, at L, is weak: its Kane energy 2|p|²/m is 0.63 eV, as a mean over polarisations (0.73 across c and 0.43 along c). No transition at that point up to 3.0 eV higher has a mean Kane energy of 1 eV.", "Some polarisation reaches 1 per μm at 0.51 eV, and at 0.72 eV all of them do, a spread of 0.20 eV. By axis, it is first reached at 0.53 eV across c and 0.54 eV along c.", "Up to 8 eV, the mean ε₂, smoothed by 0.1 eV, has peaks of 9.0 at 0.8 eV, 2.3 at 1.5 eV, 0.80 at 3.5 eV and 3.2 at 5.9 eV.", "Light of 589 nm lies above the direct gap, so the index there is the real part of a complex one, which we haven't tested and which can change fast with the wavelength. The mean index rises by 0.4066 from 656 to 486 nm, for an Abbe number of 1.2, which doesn't count, since the crystal absorbs at or near those wavelengths.", "Sunlight (AM1.5G) offers 66.4 mA/cm² above the band gap of 0.51 eV, of which a film 500 nm thick on a mirror, with no reflection at its front, absorbs 60.0. With only the radiative loss of a perfect absorber with that gap, a film's efficiency would be 14.0%.", "The order of its spins splits polarisations that the given structure makes alike, so the spread of the onsets is unsure, and the birefringence may owe something to that order.", "Where absorption is strong near so narrow a direct gap, a small error in that gap changes the index greatly, even at long wavelengths. So the index, the permittivity and any birefringence may be far off.", "The remaining notes are on the crystal's structure and ground state.", "The magnetic order is undecided, since the lowest states are too close to rank with confidence.", "In its magnetic order, a distortion strains the crystal by up to 1.1% and shifts atoms by up to 0.04 Å, which is averaged out in the structure that is given."]}, "run_times": {"this_property": ["HSE06 single point with band energies, 2 runs (15 atoms, 18 k-points, spin-polarised): 18 s (bands at 5 k-points) and 42 s (bands at 7 k-points) on 16 vCPUs.", "PBEsol+U single point (15 atoms, 9 k-points, spin-polarised): 7 s on 4 vCPUs (Intel Xeon).", "HSE06 single point (15 atoms, 18 k-points, spin-polarised): 29 s on 16 vCPUs (Intel Xeon).", "r²SCAN+U+rVV10 single point with independent-particle optics (15 atoms, 120 k-points, 60-point k-mesh for the optics, 145 bands, k·p interpolation between the k-points, spin-polarised): 28 s on 16 vCPUs (AMD EPYC).", "r²SCAN+U+rVV10 single point with independent-particle optics (15 atoms, 120 k-points, 1 k-point for the optics, 30 empty bands, spin-polarised): 47 s on 16 vCPUs (Intel Xeon).", "Together these used 44 vCPU-minutes."]}}